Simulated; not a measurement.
{"formula": "NbSe2IBr", "space_group": "P-1", "property": "orbital make-up of the electronic states", "method": {"name": "r²SCAN+rVV10, with Löwdin's projections of the states", "program": "our DFT code", "known_error": "In our tests on 61 crystals, our DFT code and VASP agreed within 0.05 eV on a centre and 1 point on a share nine times in ten, but another choice of orbitals often changes a share by 10 to 60% of itself, and typically moves a centre by 0.1 eV, or by 0.3 for an early metal's d and 0.7 for a metal's p."}, "notes": ["Our DFT code projects the states on free atoms' orbitals, made orthogonal by Löwdin's method, and our own script averages over energy, so counts and shares are approximate.", "A shell's centre is the mean energy of the middle 80% of its filled states, over all its element's atoms, and its marks are the means around their 10% and 90% points. Its count includes its share of the bonds, so a formally empty shell has one too.", "Energies are from the valence-band top, and states are counted down to −17 eV. A shell may have gaps between its marks, so its centre is a mean and needn't be a level. Weight in a distant band can pull a mark far out, and the centre too.", "The shares of the highest filled and the lowest empty state are means over any states that are degenerate with them. Those within 0.3 eV can differ, since a flatter band nearby can outweigh that state.", "The rest of the states lies in shells that aren't named, such as most elements' outer s, or in no orbital, as between the atoms. Most metals' empty p shells aren't projected on, so their neighbours' counts and shares take in part of that weight.", "These states are calculated without spin–orbit coupling, which would split Br 4p, I 5p and Se 4p.", "The remaining notes are on the crystal's structure and ground state.", "The gap in r²SCAN+rVV10 is typically 20 to 30% too narrow, by our tests."], "values": {"filled_shells": {"Nb 4d": {"electrons_per_atom": 4.0, "centre_eV": null, "lower_mark_eV": null, "upper_mark_eV": -0.3}, "Se 4p": {"electrons_per_atom": 4.1, "centre_eV": -3.7, "lower_mark_eV": -6.4, "upper_mark_eV": -1.3}, "I 5p": {"electrons_per_atom": 5.2, "centre_eV": -2.43, "lower_mark_eV": -4.6, "upper_mark_eV": -1.0}, "Br 4p": {"electrons_per_atom": 5.3, "centre_eV": -3.19, "lower_mark_eV": -5.0, "upper_mark_eV": -1.5}}, "shares_within_0.3_eV_of_the_valence_band_top_percent": {"Nb 4d": 63, "I 5p": 14, "Se 4p": 13, "Br 4p": 8, "the rest": 2}, "shares_within_0.3_eV_of_the_conduction_band_bottom_percent": {"Se 4p": 59, "Nb 4d": 30, "I 5p": 2, "Br 4p": 1, "the rest": 7}, "shares_of_the_highest_filled_state_percent": {"Nb 4d": 63, "I 5p": 14, "Se 4p": 13, "Br 4p": 8, "the rest": 2}, "shares_of_the_lowest_empty_state_percent": {"Se 4p": 45, "Nb 4d": 43, "I 5p": 3, "Br 4p": 2, "the rest": 8}}, "structure": {"cell": {"a": 6.782, "b": 6.975, "c": 7.712, "alpha": 112.53, "beta": 92.79, "gamma": 119.45}, "sites": [["Nb", "2i", 0.1291, 0.3825, -0.0009], ["Se", "2i", 0.0989, 0.6751, 0.3221], ["Se", "2i", 0.2388, 0.7099, 0.8715], ["I", "2i", 0.201, 0.1683, 0.247], ["Br", "2i", 0.4023, 0.2623, 0.7789]], "relaxed_in": "r²SCAN+rVV10", "starting_structure": "a calculated one, made by putting other elements into a structure from the Materials Project or the Crystallography Open Database and relaxing it with the learned potential PET-OMat"}, "ground_state": {"method": "r²SCAN+rVV10", "program": "our DFT code", "energy_above_hull_meV_per_atom": 1, "magnetic_order": "none"}, "notes_on_the_results": {"notes": ["Part of Nb 4d lies far down, among the s bands, which pull its lower mark down to −8.4 eV, and can pull its centre too, which comes out at −2.80 eV, so neither is given as a value."]}, "run_times": {"this_property": ["Our DFT code, r²SCAN+rVV10 single point with density of states (10 atoms, 100 k-points, 880-point k-mesh for the density of states): 85 s on 16 vCPUs (Intel Xeon)."]}}